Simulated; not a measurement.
{"material": "amorphous B₃₄Si₂₉N₂₁H₁₆ at 2.310 g/cm³", "family": "covalent amorphous films", "design": {"base": "B", "second": "H", "second_percent": 16, "third": "N", "third_percent": 21, "fourth": "Si", "fourth_percent": 29, "packing": 91}, "nominal_atomic_percent": {"B": 34.0, "H": 16.0, "N": 21.0, "Si": 29.0}, "method": "One cell of this glass, which learned potentials quenched from the melt and DFT then relaxed. One cell's values scatter about the glass's. Springs hindered gas molecules from forming while it was hot, and where there is Si they also hinder any O from bonding to C or H. The density is an input. So fast a quench leaves far more dangling bonds than a real film has, and the composition may really crystallise or unmix. VASP then calculated the cells in r²SCAN+rVV10 at one k-point, without spin. A cell counts as relaxed if no force is over 0.15 eV/Å. A learned potential proposes how the ions follow a strain or a field, and directions in which it slides are pinned. That can leave one cell's modulus a fifth too high. The moduli are Voigt's averages, an upper bound. Neighbours are counted within 0.4 Å of the sum of their covalent radii but not across four-membered rings, and their means are over the atoms other than hydrogen. The mean bond length averages each kind of bond's median, and leaves out bonds to hydrogen. The formation energy is from the elements' crystals and molecules, whose runs had their own cutoff and k-meshes, with no correction. The electrons' responses are plain r²SCAN's. The spectrum is of independent electrons on a finer mesh, with the empty bands raised by HSE06's shift. The index is at 633 nm, from ε∞ in a finite field, with that spectrum's dispersion. A defect's absorption can pull a cell's index below √ε∞.", "check_against_measurements": {"summary": "Against measurements on deposited films, at their measured densities, this method's mean error, and its root-mean-square error in a change, were: Young's modulus 15% high and 31% (9 cases, and 4 with no value); index 31% high and 76% (10 cases, and 7 with no value); dielectric constant κ 4% low and 23% (13 cases, and 1 with no value). Over amorphous materials of all sorts, they were 1% high and 2% for 50 bond lengths, and 1% high and 13% for 53 coordination numbers. The index did no better than predicting no change. No formation energy or thermal conductivity was compared.", "properties": {"Young's modulus": {"bar": "missed, with an error in a change of 31%, against a bar of 22% and 143% for predicting no change", "least_change_taken_as_resolved": "37%"}, "dielectric constant κ": {"bar": "missed, with an error in a change of 23%, against a bar of 15% and 40% for predicting no change", "least_change_taken_as_resolved": "27%"}, "mean bond length": {"bar": "missed, with an error in a change of 2.7% among films, against a bar of 2% and 22% for predicting no change", "least_change_taken_as_resolved": "4%"}, "mean coordination number": {"bar": "missed, with an error in a change of 13% (15% among films), against a bar of 10% and 69% for predicting no change", "least_change_taken_as_resolved": "17%"}}, "failed": {"refractive index": "an error in a change of 76%, against a bar of 3.5% and 18% for predicting no change"}}, "caution": "Some of these results are doubtful; see the notes after them.", "atoms_in_the_cell": {"B": 39, "H": 18, "N": 23, "Si": 33}, "density_g_per_cm3": 2.31, "youngs_modulus_gpa": 133.353, "mean_coordination": 4.011, "mean_bond_length_angstrom": 1.85, "formation_energy_ev_per_atom": -0.212, "pressure_gpa": 4.34, "bulk_modulus_gpa": 100.088, "shear_modulus_gpa": 52.175, "hse06_gap_between_levels_at_gamma_ev": 1.221, "failures": ["It gave no response to a field. Its ε∞ was very uneven or far too large, as a level in the gap can make it, and is left out."], "structure_from_the_learned_potential": {"cubic_cell_side_angstrom": 10.668, "positions_angstrom": {"B": [[8.881, 2.148, 2.321], [2.309, 1.014, 4.742], [2.628, 2.911, 9.049], [0.184, 10.269, 6.446], [5.387, 6.352, 6.236], [8.253, 8.462, 5.994], [6.292, 7.803, 10.187], [0.863, 4.184, 2.398], [10.284, 1.261, 3.504], [3.646, 7.051, 10.018], [3.431, 0.501, 10.44], [4.123, 6.32, 4.228], [1.485, 1.308, 3.257], [4.735, 6.431, 0.855], [9.872, 8.234, 4.147], [9.777, 0.94, 1.747], [0.95, 2.178, 4.539], [6.117, 4.379, 0.289], [3.235, 2.276, 10.583], [8.661, 6.262, 5.044], [4.712, 0.202, 9.25], [0.209, 5.962, 4.748], [4.106, 0.804, 7.686], [2.506, 1.51, 7.927], [2.086, 1.316, 9.635], [2.983, 0.015, 8.795], [1.808, 2.919, 2.874], [6.03, 1.748, 0.863], [5.205, 1.762, 8.602], [4.831, 4.822, 2.588], [4.399, 3.046, 9.465], [0.637, 0.535, 2.123], [10.229, 6.595, 8.434], [3.873, 2.59, 7.815], [0.877, 9.602, 1.683], [4.813, 1.562, 10.342], [2.032, 6.258, 8.288], [1.051, 7.996, 6.943], [1.884, 8.48, 2.368]], "H": [[3.01, 3.072, 3.051], [1.234, 7.427, 10.165], [2.96, 2.791, 0.948], [2.489, 9.63, 8.562], [10.561, 5.093, 5.529], [3.183, 8.135, 10.161], [3.436, 6.431, 0.595], [6.069, 3.019, 0.918], [6.063, 6.967, 5.468], [2.155, 4.489, 6.516], [3.034, 9.92, 3.003], [1.171, 3.329, 4.792], [4.809, 7.356, 1.635], [3.27, 10.426, 0.703], [7.048, 1.261, 0.457], [4.11, 3.316, 6.9], [0.065, 8.746, 3.497], [0.956, 1.156, 9.987]], "N": [[3.281, 6.028, 8.978], [10.557, 8.923, 0.919], [1.595, 7.152, 2.02], [7.616, 4.57, 0.283], [9.806, 6.797, 4.296], [8.793, 6.335, 8.836], [5.355, 4.19, 9.668], [0.73, 5.744, 8.638], [8.182, 7.02, 6.135], [5.174, 6.876, 10.121], [7.454, 7.392, 0.291], [2.098, 7.027, 7.063], [8.935, 9.049, 4.829], [3.681, 5.524, 3.129], [2.807, 8.993, 3.395], [5.925, 6.104, 7.551], [4.191, 5.856, 5.613], [1.62, 6.173, 4.553], [10.538, 7.857, 7.791], [1.128, 9.136, 6.082], [5.266, 5.11, 1.293], [3.943, 9.126, 5.581], [9.978, 6.061, 0.624]], "Si": [[6.4, 0.469, 4.507], [6.233, 9.57, 9.268], [7.009, 2.047, 2.801], [8.465, 10.316, 9.401], [8.017, 4.399, 4.613], [0.056, 4.416, 0.639], [4.235, 1.775, 4.3], [4.334, 8.297, 4.091], [9.217, 9.988, 0.862], [0.931, 4.055, 9.152], [8.439, 6.049, 10.545], [8.766, 3.228, 0.528], [6.069, 9.365, 3.038], [2.385, 9.747, 5.126], [7.72, 6.025, 7.496], [4.896, 10.387, 6.22], [9.66, 9.351, 7.719], [8.257, 3.898, 6.842], [2.503, 5.804, 5.967], [4.943, 5.624, 8.886], [5.025, 0.711, 2.323], [10.21, 2.879, 7.667], [1.049, 1.381, 6.567], [6.964, 2.373, 7.947], [0.453, 7.314, 0.709], [9.798, 3.581, 3.294], [7.832, 1.029, 6.268], [7.004, 9.642, 7.011], [8.794, 1.902, 9.238], [5.843, 3.657, 3.891], [7.278, 8.879, 1.152], [9.537, 0.086, 5.021], [1.963, 5.71, 2.905]]}}, "structure_relaxed_by_dft": {"cubic_cell_side_angstrom": 10.668, "positions_angstrom": {"B": [[8.882, 2.151, 2.371], [2.279, 1.053, 4.833], [2.647, 2.919, 9.082], [0.216, 10.274, 6.444], [5.345, 6.408, 6.234], [8.204, 8.433, 5.934], [6.295, 7.738, 10.133], [0.881, 4.174, 2.354], [10.249, 1.233, 3.489], [3.661, 7.014, 9.949], [3.436, 0.518, 10.502], [4.126, 6.317, 4.206], [1.438, 1.284, 3.353], [4.71, 6.413, 0.811], [9.853, 8.248, 4.135], [9.792, 0.966, 1.724], [0.849, 2.21, 4.529], [6.145, 4.481, 0.253], [3.252, 2.294, 10.629], [8.613, 6.291, 4.961], [4.701, 0.193, 9.305], [0.184, 6.031, 4.804], [4.119, 0.775, 7.738], [2.526, 1.497, 7.991], [2.094, 1.321, 9.692], [2.978, 0.007, 8.858], [1.726, 2.823, 2.776], [6.095, 1.624, 0.913], [5.234, 1.745, 8.642], [4.845, 4.826, 2.583], [4.436, 3.042, 9.507], [0.689, 0.59, 2.085], [10.248, 6.597, 8.437], [3.903, 2.568, 7.859], [0.968, 9.658, 1.622], [4.841, 1.563, 10.403], [2.041, 6.254, 8.248], [1.064, 7.97, 6.885], [1.909, 8.496, 2.363]], "H": [[2.982, 2.946, 2.98], [1.323, 7.403, 10.162], [2.964, 2.814, 0.993], [2.456, 9.628, 8.63], [10.522, 5.234, 5.668], [3.217, 8.112, 10.042], [3.41, 6.445, 0.539], [6.241, 2.839, 1.031], [5.932, 7.191, 5.535], [2.157, 4.433, 6.527], [3.078, 9.91, 2.995], [0.759, 3.337, 4.921], [4.789, 7.352, 1.575], [3.287, 10.453, 0.793], [7.077, 1.041, 0.539], [4.135, 3.282, 6.926], [0.045, 8.789, 3.518], [0.961, 1.153, 10.038]], "N": [[3.298, 5.982, 8.907], [10.62, 8.973, 0.86], [1.596, 7.162, 2.027], [7.641, 4.565, 0.301], [9.784, 6.813, 4.255], [8.806, 6.329, 8.824], [5.417, 4.178, 9.659], [0.738, 5.748, 8.619], [8.167, 7.026, 6.102], [5.19, 6.825, 10.068], [7.438, 7.371, 0.28], [2.094, 6.994, 7.014], [8.877, 9.056, 4.808], [3.672, 5.501, 3.11], [2.818, 9.003, 3.418], [5.944, 6.073, 7.504], [4.2, 5.833, 5.579], [1.592, 6.128, 4.545], [10.568, 7.881, 7.802], [1.124, 9.108, 6.014], [5.268, 5.105, 1.275], [3.976, 9.119, 5.6], [10.012, 6.089, 0.609]], "Si": [[6.268, 0.514, 4.482], [6.195, 9.578, 9.484], [6.966, 2.052, 2.762], [8.466, 10.345, 9.368], [7.969, 4.44, 4.561], [0.086, 4.433, 0.596], [4.087, 1.887, 4.208], [4.35, 8.279, 4.103], [9.263, 10.005, 0.817], [0.956, 4.066, 9.138], [8.474, 6.052, 10.542], [8.809, 3.212, 0.52], [6.028, 9.371, 3.0], [2.417, 9.76, 5.131], [7.748, 6.013, 7.461], [4.953, 10.313, 6.324], [9.887, 9.454, 7.854], [8.269, 3.904, 6.797], [2.51, 5.741, 5.934], [4.956, 5.576, 8.826], [4.928, 0.704, 2.307], [10.229, 2.883, 7.657], [1.106, 1.361, 6.627], [6.962, 2.391, 7.918], [0.497, 7.35, 0.688], [9.796, 3.66, 3.243], [7.768, 0.993, 6.248], [7.086, 9.627, 7.152], [8.786, 1.925, 9.203], [5.811, 3.667, 3.89], [7.317, 8.886, 1.114], [9.515, 0.084, 5.048], [1.96, 5.708, 2.894]]}}, "notes_on_the_results": {"known_limit": "A later test found that the cells of amorphous B₃₄Si₂₉N₂₁H₁₆ at 2.310 g/cm³ (a packing of 91) have partly unmixed. On average, N is 38% of the atoms in a cell's richer half and 2% in the other, where a random mix would give about 27% and 15%. The means over the cells may therefore depend on their size, and needn't be a uniform film's. "}, "run_times": ["melt and quenches on learned NEPs in LAMMPS, and an anneal on PET-MAD-S 1.6, 6 runs (110 to 115 atoms): 4,275 to 5,546 s each on 4 vCPUs (AMD EPYC).", "r²SCAN+rVV10 relaxation in VASP, 6 runs (110 to 115 atoms): 563 to 1,434 s each on 16 vCPUs (AMD EPYC, Intel Xeon).", "r²SCAN response to a field in VASP, with no result: 5,870 s on 16 vCPUs (AMD EPYC).", "r²SCAN+rVV10 elastic constants in VASP, 5 runs (110 to 113 atoms): 688 to 1,520 s each on 16 vCPUs (AMD EPYC).", "HSE06 levels in VASP, 4 runs (112 to 113 atoms): 61 to 94 s each on 16 vCPUs (AMD EPYC).", "r²SCAN optical spectrum in VASP, 4 runs (112 to 113 atoms): 225 to 498 s each on 16 vCPUs (AMD EPYC, Intel Xeon).", "r²SCAN response to a field in VASP, 3 runs (112 to 113 atoms): 815 to 1,480 s each on 16 vCPUs (AMD EPYC, Intel Xeon).", "r²SCAN+rVV10 force constants in VASP, 3 runs (112 to 113 atoms): 381 to 499 s each on 16 vCPUs (AMD EPYC).", "r²SCAN+rVV10 elastic constants in VASP, with no result: 1,051 s on 16 vCPUs (AMD EPYC)."]}